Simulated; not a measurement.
{"formula": "CaMn4O8", "space_group": "P-1", "property": "relaxed structure and formation energy", "method": {"name": "r²SCAN+U (U = 1.7 eV on Mn)", "program": "dft", "known_error": "On oxides and halides with a U in our tests, it missed measured formation enthalpies by 0.03 eV per atom and volumes by 1% on average. Its competing phases and elements may have used any of our builds. Put on one zero, their energies agreed within 0.13 meV per atom in nine of ten, but about one magnetic run in fifty ended in another state."}, "notes": ["DFT took every step of the relaxation. No distortion of lower symmetry was looked for, except any that an order of spins or orbitals brings, so the crystal may be unstable against one.", "The hull is built from a list of measured and predicted phases of these elements, in the same method. Most of those were relaxed by a learned potential and then loosely by DFT, which in a few left the potential's cell as it was.", "The energies of the metals with a U, and of O₂, F₂ and Cl₂, each have a shift that is fitted to measured formation enthalpies.", "A label such as Mn1 counts that element's sites, in the structure's order.", "The formation energy is relative to fcc Ca, Mn's fitted energy and O₂'s fitted energy.", "The relaxed crystal is itself among the listed phases, one from the Materials Project.", "In our tests on oxides, the gap in r²SCAN with a U missed measured ones by 0.5 eV on average, and was about as often too wide as too narrow.", "r²SCAN+U can choose the wrong magnetic order, or give one to a crystal that really has none."], "caution": "Some of these results are doubtful; see the notes after them.", "structure": {"cell": {"a": 5.714, "b": 5.831, "c": 5.835, "alpha": 89.64, "beta": 62.7, "gamma": 74.29}, "sites": [["Ca", "1a", 0, 0, 0], ["Mn", "2i", 0.0009, 0.4982, 0.746], ["Mn", "2i", 0.491, 0.5233, 0.2549], ["O", "2i", 0.2131, 0.3151, 0.9058], ["O", "2i", 0.2199, 0.3333, 0.399], ["O", "2i", 0.2454, 0.6897, 0.1365], ["O", "2i", 0.2523, 0.6807, 0.6515]], "relaxed_in": "r²SCAN+U (U = 1.7 eV on Mn)", "before_relaxation": {"source": "a calculated one from the Materials Project", "space_group": "P-1", "cell": {"a": 5.835, "b": 5.877, "c": 5.973, "alpha": 89.4, "beta": 62.43, "gamma": 74}, "sites": [["Ca", "1a", 0, 0, 0], ["Mn", "2i", 0.001, 0.4986, 0.7464], ["Mn", "2i", 0.4905, 0.5252, 0.2545], ["O", "2i", 0.2133, 0.3129, 0.9059], ["O", "2i", 0.221, 0.3333, 0.3996], ["O", "2i", 0.2456, 0.6905, 0.1341], ["O", "2i", 0.2536, 0.6816, 0.652]]}}, "values": {"formation_energy_eV_per_atom": -2.161, "energy_above_hull_meV_per_atom": 43, "band_gap_eV": 1.11, "gap_is_direct": false, "least_direct_gap_eV": 1.17, "density_g_per_cm3": 3.91, "volume_Å3_per_atom": 12.67, "magnetic_order": "antiferromagnetic", "kind_of_order_is_decided_in_this_method": true, "net_moment_μB_per_formula_unit": 0.0, "dimensions_of_bonding": 3, "is_polar": false, "nearest_neighbours_Å": {"Mn–O": 1.88, "Ca–O": 2.35}, "neighbours": {"Ca": "6 O (2 at 2.35, 2 at 2.36 and 2 at 2.40 Å)", "Mn1": "6 O at 1.89 to 1.96 Å [MnO₆ octahedron, angles 82 to 99°]", "Mn2": "6 O at 1.88 to 2.21 Å [MnO₆ octahedron, uneven bonds, angles 78 to 106°]", "O1 and O4": "3 Mn at 1.90 to 2.12 Å and 1 Ca at 2.36 to 2.40 Å", "O2": "3 Mn (1 at 1.89, 1 at 1.91 and 1 at 2.01 Å)", "O3": "3 Mn (1 at 1.88, 1 at 1.89 and 1 at 2.21 Å, the nearest two 98° apart) and 1 Ca at 2.35 Å"}, "shortest_distances_of_other_pairs_Å": {"Mn–Mn": 2.85, "Ca–Mn": 3.25}, "lowest_mixture_of_other_formulas": [{"formula": "Mn5O8", "space_group": "C2/m", "share_of_atoms": 0.5, "formation_energy_eV_per_atom": -1.976, "structure_is_from": "the Materials Project"}, {"formula": "Ca2Mn3O8", "space_group": "C2/m", "share_of_atoms": 0.5, "formation_energy_eV_per_atom": -2.432, "structure_is_from": "the Materials Project"}], "energy_above_that_mixture_meV_per_atom": 43}, "notes_on_the_results": {"notes": ["Through its 6 O, Ca shares edges with 6 Mn, and corners with 6 Mn. Through its 6 O, Mn1 shares edges with 2 Ca and 6 Mn. Through its 6 O, Mn2 shares edges with 1 Ca and 6 Mn, and corners with 3 Ca.", "Another structure of this formula, one from the Materials Project in space group R-3m, lies 34 meV per atom above the crystal.", "Occupations of the d shells' natural orbitals, out of 1 for each spin, with U = 1.7 eV on Mn: Mn1, majority 0.99 × 3, 0.50, 0.48 and minority 0.34, 0.32, 0.15, 0.12, 0.10; Mn2, majority 0.99 × 3, 0.98, 0.46 and minority 0.25, 0.16, 0.09, 0.08, 0.05.", "The electrons with a U may settle in several states, and this is the lowest that a search found in this cell.", "The band gap is indirect, from the zone-boundary point k = (0.5, 0, 0.5) to the zone-boundary point k = (0.5, 0.5, 0). The least direct gap lies at the zone-boundary point k = (0.5, 0, 0.5). Here k is in the reciprocal axes of the conventional cell."]}, "run_times": {"relaxation_and_ground_state": ["r²SCAN+U single point, 34 runs (spin-polarised): from 9 s (13 atoms, 48 k-points, light settings) to 2.2 min (13 atoms, 240 k-points) on 4 vCPUs, summing to 17 min.", "r²SCAN+U single point, 38 runs (spin-polarised): from 5 s (13 atoms, 4×4×4 k-mesh) to 39 s (13 atoms, 245 k-points) on 16 vCPUs, summing to 6.6 min.", "r²SCAN+U single point, 7 runs (spin-polarised): from 3 s (26 atoms, 24 k-points, light settings) to 4 s (26 atoms, 120 k-points) on one H100 GPU, summing to 22 s.", "r²SCAN+U search for the lowest filling of the orbitals, 4 runs (13 atoms, 18 k-points, spin-polarised, light settings): 11 to 21 s each on 4 vCPUs (Intel Xeon 6975P-C), summing to 72 s.", "r²SCAN+U relaxation, 6 runs (spin-polarised): from 11 s (13 atoms, 120 k-points, 3 steps) to 45 s (13 atoms, 4×4×4 k-mesh, 10 steps) on 16 vCPUs, summing to 2.6 min.", "r²SCAN+U relaxation, 2 runs (13 atoms, spin-polarised): 5 s (60 k-points, 9 steps) and 5 s (4×4×4 k-mesh, 6 steps) on one H100 GPU.", "r²SCAN+U single point with band energies, 3 runs (13 atoms, 252 k-points, spin-polarised): from 20 s (bands at 29 k-points) to 30 s (bands at 204 k-points) on 16 vCPUs (AMD EPYC), summing to 70 s.", "Together these used 4.0 vCPU-hours and 32 s of an H100."]}}